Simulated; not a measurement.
{"formula": "LuBiO3", "space_group": "Pnma", "property": "point defect", "of": {"defect": "N on O's site", "site": ["O", "8d", 0.1828, 0.5635, 0.669]}, "method": {"name": "HSE06 supercell at one k-point, with the atoms held where r²SCAN left them after a search in PBEsol, and corrected for its size", "program": "VASP 6.6.1, with our DFT code for the band gap and the permittivities, and pydefect 0.10.1 for the correction", "known_error": "Only two deep acceptors' levels were checked, which were 0.06 and 0.13 eV deeper than measured; it binds localised holes less deeply than our study in r²SCAN, by up to 2 eV in the widest gaps."}, "notes": ["Only the nearest neighbours are listed, so longer bonds may be left out.", "In such a compound of Bi, HSE06's gap may be too wide as well as too narrow, and the levels' depths err with it.", "The remaining notes are on the crystal's structure and ground state.", "With spin–orbit coupling a gap in r²SCAN is usually too narrow, so it needn't be nearer the real one than the gap without."], "caution": "Some of these results are doubtful; see the notes after them.", "structure": {"cell": {"a": 6.122, "b": 8.282, "c": 5.683}, "sites": [["Lu", "4a", 0, 0, 0], ["Bi", "4c", 0.0333, 0.25, 0.4878], ["O", "4c", 0.4538, 0.25, 0.639], ["O", "8d", 0.1828, 0.5635, 0.669]], "relaxed_in": "r²SCAN", "starting_structure": "a calculated one from the Open Quantum Materials Database"}, "values": {"host_band_gap_eV": 3.96, "stable_charges": [3, 2, -1], "further_charges_may_be_stable": true, "transition_levels": [{"charges": "+3/+2", "above_valence_band_eV": 0.62, "below_conduction_band_eV": 3.34}, {"charges": "+2/-1", "above_valence_band_eV": 0.76, "below_conduction_band_eV": 3.2}]}, "ground_state": {"method": "r²SCAN", "program": "our DFT code", "energy_above_hull_meV_per_atom": 36, "magnetic_order": "none"}, "notes_on_the_results": {"notes": ["Charges from +3 to −1 were calculated, in a supercell of 80 atoms whose images lie 11.4 Å apart. There, at one mean-value k-point, away from Γ, VASP relaxed 17 defect structures with PBEsol, and then, with r²SCAN, the best at each charge that the defect held. A relaxation stops, often at its first step in the second functional, once it is predicted to gain under 4 meV more in the first or 8 meV in the second, and that gain is counted. One that runs out of steps may have up to 50 meV left. The size correction (after Kumagai and Oba) uses a static permittivity of 25 to 45 by axis. Of two sites it is on the one that is lowest at a charge of −1, by 0.21 eV in PBEsol. Its other charges were started only there, and on another site its levels may differ.", "VASP then ran HSE06 on six of the defect's structures and on the perfect cell, with the atoms held. Those are the states that were stable in r²SCAN or might become so, and the hybrid hasn't tested any other charge. The valence-band top is the perfect cell's highest level, moved by r²SCAN's step from its k-point to the true top, and the gap of 4.0 eV is HSE06's by our DFT code. These values leave out spin–orbit coupling, which narrows the ground state's gap by 0.46 eV.", "As the Fermi level rises through the gap, the defect's charge goes from +3 to +2, then −1. (+3/+2) lies 0.62 eV above the valence-band top and 3.34 eV below the conduction-band bottom. (+2/−1) lies 0.76 eV above the valence-band top and 3.20 eV below the conduction-band bottom. It takes more than one electron at once (negative U), and there the charge +1 lies 0.11 eV higher and 0 lies 0.02 eV higher.", "Counting from the valence-band top, the study from r²SCAN's energies, in the same gap, has (+3/+1) at 0.63 eV; (+1/0) at 0.67 eV; (0/−1) at 0.82 eV. That study's energy at a charge of 0 isn't plain r²SCAN's, whose self-interaction tends to spread a carrier. The trapped hole's energy is taken from its orbital, as calculated in the same structure without that carrier.", "At a charge of −1, it has 2 Bi at 2.19 to 2.31 Å and 2 Lu at 2.32 Å, where O had 1 Bi at 2.22 Å and 2 Lu at 2.24 Å. At a charge of +2, with one unpaired electron and 50% of the atoms' spin on one N, it has 1 O at 1.41 Å and 2 Lu at 2.37 Å, where O had 1 Bi at 2.22 Å and 2 Lu at 2.24 Å (of which 1 Bi is now 2.53 Å away), and lies 0.6 Å off the site, and one O atom has moved 2.1 Å towards the defect's site. At a charge of +3, it has 1 O at 1.35 Å and 1 Lu at 2.42 Å, where O had 1 Bi at 2.22 Å and 2 Lu at 2.24 Å (of which 1 Lu is now 2.46 Å away and 1 Bi is now 2.43 Å away), and lies 0.6 Å off the site, and one O atom has moved 2.3 Å towards the defect's site.", "At a charge of +3, HSE06 leaves a force of 1.1 eV/Å, net of any in the perfect cell, on an atom, so that state might gain up to some tenths of an eV by relaxing. With self-interaction taken out, the study in r²SCAN traps a hole 0.82 eV from the valence-band top, at a charge of 0. Methods can differ by half an eV or more on such a carrier, even on one structure.", "Another form of this crystal is 5 meV per atom lower, so this one may be unstable to a distortion that this supercell can't hold.", "The remaining notes are on the crystal's structure and ground state.", "Without spin–orbit coupling, a wide gap in r²SCAN of an oxide of Bi is typically within about 10% of the measured edge of absorption."]}, "run_times": {"this_property": ["Our DFT code, r²SCAN single point (20 atoms, 36 k-points): 10 s on 4 vCPUs (AMD EPYC).", "Our DFT code, HSE06 single point with band energies (20 atoms, 24 k-points, bands at 3 k-points): 95 s on 16 vCPUs (AMD EPYC).", "Our DFT code, r²SCAN single point with band energies (20 atoms, 64 k-points, bands at 4 k-points): 17 s on 4 vCPUs (AMD EPYC).", "Our DFT code, r²SCAN DFPT Γ-point phonons, permittivity and Born charges with their ground state (20 atoms, 36 k-points, further k-points of its own for the field's response): 74 s on 16 vCPUs (AMD EPYC).", "pydefect, finite-size charge corrections, 29 runs: 2 to 4 s each on 4 vCPUs, summing to 77 s.", "Its runs, timed or not, include those on the perfect crystal, and the semilocal search for the defect's structures."]}}